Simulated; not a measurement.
{"formula": "RbDyS2", "space_group": "R-3m", "property": "point defect", "of": {"defect": "Fe on Dy's site"}, "method": {"name": "r²SCAN+rVV10 supercell at one k-point, searched from several starting structures in PBEsol, corrected for its size, and set against HSE06's band edges", "program": "VASP 6.6.1, with our DFT code for the band edges and the permittivity, and pydefect 0.10.1 for the correction", "known_error": "Twenty-nine levels of Ti to Cu, nearly all in tetrahedral semiconductors, were 0.2 eV from measured ones on average, but both in gaps of over 3.5 eV were 0.8 too high; formation energies were 0.5 eV off for Schottky and Frenkel pairs, nearly all in halides, and a like calculation of neutral oxygen vacancies was 0.8 eV off."}, "notes": ["Charges from +3 to −3 were calculated, in a supercell of 48 atoms whose images lie 11.3 Å apart. There, at one mean-value k-point, away from Γ, VASP relaxed 39 defect structures with PBEsol, and then, with r²SCAN+rVV10, the best at each charge that the defect held. A relaxation stops, often at its first step in the second functional, once it is predicted to gain under 4 meV more in the first or 8 meV in the second, and that gain is counted. One that runs out of steps may have up to 50 meV left. The size correction (after Kumagai and Oba) uses a static permittivity of 7.3 to 13.0 by axis.", "The remaining notes are on the crystal's structure and ground state.", "Dy is calculated as trivalent, with its 4f electrons held in the core, so their moment and levels are left out. Its PAW file is pslibrary's, regenerated with an added f projector that was set by agreement with VASP.", "The gap in r²SCAN+rVV10 is usually too narrow, but the 4f levels that are left out, above all Pr's and Tb's, can really lie inside a wide gap, and make the real one narrower still."], "caution": "Some of these results are doubtful; see the notes after them.", "values": {"host_band_gap_eV": 3.19, "stable_charges": [2, 1, 0, -1], "transition_levels": [{"charges": "+2/+1", "above_valence_band_eV": 0.15, "below_conduction_band_eV": 3.04}, {"charges": "+1/0", "above_valence_band_eV": 0.37, "below_conduction_band_eV": 2.82}, {"charges": "0/-1", "above_valence_band_eV": 1.84, "below_conduction_band_eV": 1.36}], "formation_energy_with_fermi_level_at_valence_band_top_eV": {"+3": 1.33, "+2": 1.09, "+1": 1.24, "0": 1.61, "-1": 3.45, "-2": 6.72}, "formation_energy_with_fermi_level_in_mid_gap_eV": 1.61, "growth_for_these_energies": {"favours_the_defect": "most", "chemical_potentials_from_elements_at_0_K_eV": {"Fe": -0.06, "Dy": -4.57}, "in_equilibrium_with": ["solid RbFeS₂ from the Materials Project"]}, "unpaired_electrons_outside_4f_shells": {"+2": 3, "+1": 4, "0": 5, "-1": 4}, "capture_of_a_carrier": {"charge_before": -1, "captures": "hole", "zero_phonon_line_eV": 1.84, "relaxation_energy_eV": 0.4, "mean_phonon_energy_meV": 27, "huang_rhys_factor": 14.8, "classical_barrier_to_nonradiative_capture_eV": 1.28, "emission_peak_if_radiative_eV": 1.44, "emission_width_at_300_K_eV": 0.35}}, "structure": {"cell": {"a": 4.036, "c": 22.828}, "sites": [["Rb", "3a", 0, 0, 0], ["Dy", "3b", 0, 0, 0.5], ["S", "6c", 0, 0, 0.2312]], "relaxed_in": "r²SCAN+rVV10", "starting_structure": "a measured one from the Crystallography Open Database"}, "ground_state": {"method": "r²SCAN+rVV10", "program": "our DFT code", "energy_above_hull_meV_per_atom": 0, "magnetic_order_without_4f_moments": "none"}, "notes_on_the_results": {"notes": ["Aligned by the mean electrostatic potential, HSE06's valence-band top lies 0.36 eV below r²SCAN+rVV10's, and its conduction-band bottom 0.23 eV above r²SCAN+rVV10's, whose gap is 2.61 eV with the supercell's settings. The 4f electrons of Dy are held in the core, so any band edge, level or trapping that they would bring is left out. Unless it is said below, a deep level stays put while those edges move, so its depth changes by that edge's shift.", "At a charge of −1, with four unpaired electrons and 93% of the atoms' spin on one Fe, it has 6 S at 2.60 to 2.70 Å, where Dy had 6 S at 2.76 Å. At a charge of 0, with five unpaired electrons and 85% of the atoms' spin on one Fe, it has 6 S at 2.58 Å, where Dy had 6 S at 2.76 Å. At a charge of +1, with four unpaired electrons and 90% of the atoms' spin on one Fe, it has 6 S at 2.48 to 2.58 Å, where Dy had 6 S at 2.76 Å. At a charge of +2, with three unpaired electrons and 91% of the atoms' spin on one Fe, it has 6 S at 2.41 Å, where Dy had 6 S at 2.76 Å.", "At a charge of −1 the defect can capture a hole from the valence-band top, which frees 1.84 eV. The atoms then move, by 1.7 amu^½ Å in mass-weighted distance, and give 0.40 eV to phonons, so the emission peaks at 1.44 eV. Of that relaxation, 0.22 eV is the correction for the cell's size, mostly for the ions' polarisation beyond it. The motion and its forces are only those within the cell. By the forces that set off that motion, the phonons' mean energy is 27 meV, and so the Huang–Rhys factor is 15. That makes the band 0.25 eV wide at half its height in the cold, and 0.35 eV at 300 K. The two states' parabolas cross 1.3 eV up, which is the classical barrier to capture without light. Any error in HSE06's gap passes into these energies. Stiff modes rule the phonons' mean energy, so the Huang–Rhys factor is a lower bound. This isn't the light of a transition within Fe's own d or f shells, which wasn't calculated. In our tests in GaN, this method's emission peaks were 0.15 to 0.9 eV too low.", "Where Fe has a partly filled d or f shell, its levels are less sure, since r²SCAN misplaces such a shell. That near the valence-band top, and at so high a charge, (+2/+1) may not lie in the gap at all, given the error of the correction for the cell's size.", "At a charge of +3, where it isn't stable, the last carriers may be the band's own, which only so small a cell holds near the defect. The level (+2/+1) lies inside r²SCAN's own valence band, and would leave the gap if it moved with that edge to HSE06's. The charge +1 is stable by only 0.11 eV, which is within this method's error, so it may not be stable at all. Only the nearest neighbours are listed, so longer bonds may be left out. HSE06 often makes so wide a gap too narrow, by a few tenths of an eV or, in the widest, by over 2 eV, so levels may lie further from one edge or both than is given, and one just inside the true gap may be missed. The edges' error also passes into the formation energies of charged states, and of those with a shallow or localised carrier."]}, "run_times": {"this_property": ["Our DFT code, r²SCAN single point, 2 runs (4 atoms): 5 s (100 k-points) and 6 s (432 k-points) on 4 vCPUs (AMD EPYC).", "Our DFT code, r²SCAN single point with band energies, 3 runs (4 atoms): from 5 s (100 k-points, bands at 8 k-points) to 6 s (196 k-points, bands at 4 k-points) on 4 vCPUs (AMD EPYC), summing to 17 s.", "Our DFT code, HSE06 single point (4 atoms, 100 k-points): 11 s on 16 vCPUs (AMD EPYC).", "Our DFT code, r²SCAN DFPT Γ-point phonons, permittivity and Born charges with their ground state (4 atoms, 100 k-points, 240-point k-mesh for the field's response in a reduced basis, 1,400-point k-mesh for the sum of the electric susceptibility): 2.7 min on 4 vCPUs (AMD EPYC).", "pydefect, finite-size charge corrections, 43 runs: 1 to 3 s each on 4 vCPUs (AMD EPYC), summing to 1.7 min.", "Its runs, timed or not, include those on the perfect crystal, and any on an element, but not those behind its hull of competing phases."]}}